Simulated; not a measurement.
{"material": "amorphous SiO₂/largely crystalline HfO₂ with an oxide layer of 75% Ga and 25% Tl", "family": "dipole layers between amorphous silica and largely crystalline hafnia", "design": {"dopant": "Tl", "codopant": "Ga", "share": 75}, "added_cations_1e14_per_cm2": {"Ga": 5.44, "Tl": 1.81}, "method": "Learned potentials made this structure. NEP89 quenched the two films, and PET-MAD relaxed them, and then, with every mass set to 25 u, melted the middle of the stack at 5000 K, held it at 3200 K for 4.5 ps, cooled it to 1400 K in 9 ps and then to 100 K, and relaxed it. r²SCAN at 500 eV (PAW, Γ point, dipole correction) then relaxed it for up to 12 steps, towards 0.12 eV/Å. Atoms tagged 0 stayed where the potentials put them, and those tagged 2 moved as one body. The undoped stacks' and crystalline oxides' values were calculated beforehand in the DFT code, with the same PAW files. A threshold shift is the vacuum step of a blank, which is the same stack with a layer of HfO₂, less this stack's.", "check_against_measurements": "This method missed its check: for six elements, differences between mean shifts were 0.32 V off, where 0.25 was allowed and predicting no change gives 0.44. That supports a large change's direction, and not its size. The other quantities are unchecked. No measured shift was compared for Ga. No measured shift was compared for Tl.", "limits": "There is no silicon channel, gate metal or fixed charge, and the layer was put at the interface by hand. The potentials have no explicit long-range electrostatics. PET-MAD's energies favour large dipoles more than r²SCAN's do, so it probably exaggerates differences between layers. The slab's free faces can set its gap. The melt's height is fixed by an assumed volume for each oxide, which the added thickness mostly repeats.", "note": "This is one small glass. Its step scatters from glass to glass by 0.6 to 1.2 V, depending on the layer, so only the mean of many is a prediction. A state's shares are as the DFT code divides it among the atoms, and another division would give other shares.", "zero_of_the_shifts": "The blank only adds HfO₂ to HfO₂, which should shift nothing, yet its vacuum step lies 0.26 ± 0.05 V from that of the stack with no layer, for an unknown cause. So the zero of these shifts is unsure by about that much, and those from the blank were mostly more negative than the measured ones.", "threshold_shift_of_all_cells_V": {"mean": -0.435, "standard_error": 0.077, "cells": 125, "mean_from_the_stack_with_no_layer": -0.174}, "r2SCAN": {"vacuum_step_hafnia_less_silica_eV": -0.789, "slab_gap_eV": 3.696, "highest_filled_state_shares": {"Si": 0.0, "O": 0.95, "Hf": 0.05, "Ga": 0.0, "Tl": 0.0}, "lowest_empty_state_shares": {"Si": 0.02, "O": 0.49, "Hf": 0.09, "Ga": 0.19, "Tl": 0.21}, "threshold_shift_V": -1.613, "largest_force_left_eV_per_angstrom": 0.112, "dopants": {"Ga": {"effective_coordination_number": 4.15, "oxygen_bond_angstrom": 1.87, "share_of_its_oxygens_on_Si": 0.42, "share_of_its_oxygens_on_Hf": 0.47}, "Tl": {"effective_coordination_number": 4.41, "oxygen_bond_angstrom": 2.86, "share_of_its_oxygens_on_Si": 0.83, "share_of_its_oxygens_on_Hf": 0.33}}, "Si_O_Si_bridges": 42, "oxygens_on_one_Si": 12, "O_O_bonds": 0}, "structure_from_the_learned_potentials": {"cell_angstrom": [10.5, 10.5, 29.0], "elements": "Si O O O O O Si Si Si O O Si O O O O Si O Si O O Si Si O O O Si O O Si O O Si Si O Si O Si O O Si Si Si O O O O O Si O O O O O O O O O Si O O O Si O Si O Si O O O Si O Hf Hf Hf O O O O O O O O O O O O Hf Hf Hf O O Hf Hf Hf O Hf Hf O Hf Hf O O O O O Hf O O O Hf Hf O Hf O O O Hf O Hf O O O O O O O O Hf O O O O O O Hf Hf Hf O Hf O O O O Ga O O Tl Ga Tl Ga O Ga Ga O O O Ga O O O O", "tags": "111000101110100101011000000101000111100011001001010100101011011010010101222211222112211111121122212121211122111121112212211112222212212122211122111111111111111111", "positions_angstrom": [[9.542, 6.174, 11.163], [9.124, 5.19, 9.961], [5.062, 9.841, 10.388], [1.648, 9.165, 5.788], [3.771, 7.743, 5.41], [7.476, 1.032, 6.051], [4.444, 8.687, 16.095], [8.667, 5.42, 8.465], [7.17, 4.793, 12.426], [2.382, 1.657, 11.066], [6.661, 4.084, 10.998], [5.131, 8.196, 6.198], [0.975, 0.304, 12.801], [7.151, 5.95, 8.345], [3.136, 3.356, 7.354], [6.943, 8.246, 12.162], [9.757, 3.975, 6.442], [8.51, 5.737, 12.32], [4.71, 3.02, 7.326], [4.678, 2.69, 11.594], [1.686, 4.208, 9.64], [0.182, 9.459, 6.404], [2.316, 7.725, 6.107], [6.136, 0.165, 8.074], [9.752, 8.157, 6.067], [8.655, 4.036, 7.631], [6.038, 0.501, 6.514], [2.526, 9.557, 11.137], [9.465, 2.635, 5.637], [1.142, 4.287, 11.194], [4.958, 1.707, 6.388], [1.26, 6.576, 5.688], [10.224, 6.617, 6.252], [3.993, 8.825, 11.076], [5.779, 9.654, 16.285], [5.77, 2.827, 10.393], [9.486, 7.321, 19.863], [5.891, 5.716, 7.356], [1.317, 1.88, 8.655], [0.708, 3.971, 7.159], [6.388, 10.499, 9.693], [3.184, 2.54, 12.163], [0.189, 0.71, 8.814], [9.818, 6.382, 7.824], [9.161, 9.503, 12.634], [0.458, 9.828, 7.98], [9.933, 0.17, 5.689], [6.64, 1.464, 10.385], [9.016, 1.282, 6.405], [10.449, 3.313, 11.681], [6.062, 6.858, 6.182], [0.208, 0.283, 10.364], [9.345, 1.273, 8.025], [4.539, 5.926, 8.247], [3.702, 7.563, 10.092], [2.402, 7.455, 7.717], [9.286, 7.721, 10.826], [9.585, 5.311, 5.514], [1.547, 0.307, 11.267], [2.462, 4.012, 12.156], [4.741, 8.423, 7.768], [6.124, 5.454, 16.392], [9.95, 0.084, 13.508], [5.104, 2.772, 8.87], [8.239, 8.81, 11.461], [5.697, 9.625, 5.691], [1.774, 3.389, 8.224], [0.61, 5.831, 11.482], [5.662, 4.224, 6.756], [6.061, 5.672, 13.206], [3.788, 7.325, 8.524], [7.729, 9.69, 10.163], [4.34, 4.488, 23.15], [7.84, 9.74, 23.168], [6.09, 1.823, 22.053], [7.84, 0.708, 21.775], [2.722, 7.399, 19.843], [7.785, 3.68, 13.469], [6.092, 8.446, 23.537], [4.341, 3.234, 21.565], [7.844, 8.489, 21.582], [6.025, 7.377, 19.821], [4.568, 5.299, 18.378], [6.088, 5.635, 23.582], [6.087, 0.389, 23.589], [9.524, 9.846, 19.674], [6.297, 2.098, 19.772], [1.365, 3.471, 16.241], [4.327, 8.936, 19.465], [2.612, 6.001, 18.328], [2.328, 4.802, 19.773], [4.34, 0.707, 21.768], [9.587, 5.97, 18.196], [0.912, 3.494, 19.53], [4.34, 9.742, 23.165], [0.84, 0.708, 21.768], [0.84, 4.489, 23.155], [7.95, 3.316, 19.489], [4.343, 8.487, 21.581], [6.175, 1.037, 18.058], [7.839, 4.487, 23.153], [9.7, 4.541, 19.629], [2.59, 0.392, 23.586], [8.045, 10.092, 17.514], [2.396, 1.673, 16.245], [3.054, 4.583, 16.348], [2.592, 7.077, 22.062], [9.587, 3.196, 23.528], [7.56, 5.076, 18.702], [4.081, 8.004, 17.569], [2.403, 0.838, 18.283], [0.814, 8.672, 19.444], [9.593, 8.448, 23.538], [7.826, 8.704, 19.493], [9.614, 1.999, 19.928], [3.184, 9.551, 15.508], [7.841, 5.963, 21.77], [9.59, 1.826, 22.057], [4.791, 7.553, 15.009], [9.592, 7.079, 22.063], [2.592, 5.636, 23.583], [2.503, 9.839, 19.711], [9.174, 5.537, 16.284], [0.856, 4.792, 17.703], [2.359, 2.016, 19.834], [2.592, 3.196, 23.52], [0.836, 3.235, 21.571], [9.591, 0.391, 23.59], [2.59, 1.825, 22.051], [7.84, 3.236, 21.568], [7.517, 7.682, 14.884], [9.59, 5.636, 23.583], [0.842, 5.96, 21.769], [5.371, 2.486, 16.94], [0.841, 8.486, 21.581], [9.609, 0.798, 18.257], [0.84, 9.742, 23.164], [6.091, 7.078, 22.061], [6.089, 3.194, 23.522], [2.107, 0.458, 14.731], [8.064, 2.116, 17.84], [0.345, 3.393, 14.622], [4.342, 5.961, 21.764], [2.59, 8.448, 23.535], [7.402, 8.759, 16.365], [0.794, 10.142, 17.894], [6.211, 9.894, 19.48], [2.699, 6.602, 13.72], [7.623, 5.945, 15.536], [6.426, 1.551, 14.046], [4.819, 4.193, 16.855], [4.319, 8.255, 12.536], [9.591, 3.135, 13.304], [6.178, 6.194, 18.324], [0.61, 2.263, 17.813], [0.816, 7.238, 18.039], [3.176, 1.741, 13.565], [5.884, 7.534, 13.453], [9.047, 1.394, 13.513], [4.275, 0.214, 18.198], [7.678, 7.497, 17.758], [0.142, 10.323, 14.959]]}, "structure_after_r2SCAN": {"cell_angstrom": [10.5, 10.5, 29.0], "elements": "Si O O O O O Si Si Si O O Si O O O O Si O Si O O Si Si O O O Si O O Si O O Si Si O Si O Si O O Si Si Si O O O O O Si O O O O O O O O O Si O O O Si O Si O Si O O O Si O Hf Hf Hf O O O O O O O O O O O O Hf Hf Hf O O Hf Hf Hf O Hf Hf O Hf Hf O O O O O Hf O O O Hf Hf O Hf O O O Hf O Hf O O O O O O O O Hf O O O O O O Hf Hf Hf O Hf O O O O Ga O O Tl Ga Tl Ga O Ga Ga O O O Ga O O O O", "tags": "111000101110100101011000000101000111100011001001010100101011011010010101222211222112211111121122212121211122111121112212211112222212212122211122111111111111111111", "positions_angstrom": [[9.517, 6.089, 11.134], [9.117, 5.094, 9.941], [5.01, 9.918, 10.37], [1.648, 9.165, 5.788], [3.771, 7.743, 5.41], [7.476, 1.032, 6.051], [4.028, 8.535, 15.966], [8.667, 5.42, 8.465], [7.141, 4.731, 12.388], [2.321, 1.603, 11.071], [6.515, 4.164, 10.959], [5.131, 8.196, 6.198], [0.855, 0.132, 12.728], [7.151, 5.95, 8.345], [3.136, 3.356, 7.354], [6.809, 7.969, 11.954], [9.757, 3.975, 6.442], [8.503, 5.634, 12.304], [4.71, 3.02, 7.326], [4.636, 2.618, 11.6], [1.73, 4.216, 9.628], [0.182, 9.459, 6.404], [2.316, 7.725, 6.107], [6.136, 0.165, 8.074], [9.752, 8.157, 6.067], [8.655, 4.036, 7.631], [6.038, 0.501, 6.514], [2.458, 9.52, 10.992], [9.465, 2.635, 5.637], [1.131, 4.232, 11.161], [4.958, 1.707, 6.388], [1.26, 6.576, 5.688], [10.224, 6.617, 6.252], [3.959, 8.868, 11.03], [5.302, 9.562, 16.158], [5.724, 2.82, 10.397], [8.923, 7.164, 19.688], [5.891, 5.716, 7.356], [1.317, 1.88, 8.655], [0.708, 3.971, 7.159], [6.368, 10.521, 9.691], [3.132, 2.471, 12.169], [0.189, 0.71, 8.814], [9.818, 6.382, 7.824], [9.026, 9.236, 12.616], [0.458, 9.828, 7.98], [9.933, 0.17, 5.689], [6.646, 1.488, 10.378], [9.016, 1.282, 6.405], [10.428, 3.223, 11.514], [6.062, 6.858, 6.182], [0.138, 0.272, 10.346], [9.345, 1.273, 8.025], [4.539, 5.926, 8.247], [3.752, 7.558, 10.093], [2.402, 7.455, 7.717], [9.206, 7.606, 10.717], [9.585, 5.311, 5.514], [1.485, 0.251, 11.228], [2.417, 3.948, 12.162], [4.741, 8.423, 7.768], [5.587, 5.344, 16.251], [9.78, -0.07, 13.368], [5.104, 2.772, 8.87], [8.119, 8.644, 11.377], [5.697, 9.625, 5.691], [1.774, 3.389, 8.224], [0.581, 5.765, 11.474], [5.662, 4.224, 6.756], [6.155, 5.6, 13.384], [3.788, 7.325, 8.524], [7.667, 9.649, 10.157], [3.755, 4.328, 22.981], [7.255, 9.58, 22.999], [5.505, 1.664, 21.884], [7.255, 0.548, 21.607], [2.146, 7.244, 19.658], [7.668, 3.488, 13.278], [5.507, 8.286, 23.368], [3.756, 3.075, 21.396], [7.259, 8.33, 21.414], [5.455, 7.236, 19.657], [4.007, 5.143, 18.226], [5.503, 5.475, 23.414], [5.502, 0.229, 23.42], [8.965, 9.71, 19.525], [5.725, 1.956, 19.588], [0.914, 3.329, 16.121], [3.799, 8.801, 19.321], [2.051, 5.836, 18.178], [1.757, 4.638, 19.611], [3.755, 0.548, 21.599], [8.998, 5.831, 17.977], [0.328, 3.35, 19.371], [3.754, 9.582, 22.996], [0.255, 0.549, 21.6], [0.255, 4.329, 22.986], [7.373, 3.188, 19.321], [3.757, 8.328, 21.413], [5.631, 0.907, 17.888], [7.254, 4.328, 22.985], [9.125, 4.397, 19.406], [2.005, 0.232, 23.417], [7.552, 10.006, 17.326], [2.015, 1.574, 16.198], [2.556, 4.477, 16.151], [2.007, 6.918, 21.893], [9.002, 3.036, 23.36], [6.972, 4.953, 18.557], [3.646, 7.853, 17.421], [1.852, 0.674, 18.185], [0.254, 8.509, 19.273], [9.008, 8.288, 23.37], [7.289, 8.559, 19.358], [9.042, 1.869, 19.77], [2.745, 9.35, 15.366], [7.256, 5.803, 21.601], [9.004, 1.666, 21.888], [4.45, 7.42, 14.88], [9.006, 6.919, 21.894], [2.007, 5.477, 23.414], [1.958, 9.672, 19.572], [8.535, 5.414, 16.076], [0.307, 4.658, 17.506], [1.774, 1.868, 19.7], [2.006, 3.036, 23.352], [0.25, 3.076, 21.402], [9.006, 0.231, 23.421], [2.005, 1.665, 21.883], [7.254, 3.076, 21.399], [7.111, 7.671, 14.751], [9.005, 5.476, 23.414], [0.257, 5.801, 21.6], [4.869, 2.356, 16.723], [0.255, 8.327, 21.412], [9.074, 0.672, 18.112], [0.255, 9.583, 22.995], [5.506, 6.919, 21.893], [5.504, 3.034, 23.353], [1.86, 0.404, 14.657], [7.526, 2.002, 17.673], [0.105, 3.169, 14.408], [3.756, 5.801, 21.596], [2.005, 8.289, 23.366], [6.927, 8.658, 16.255], [0.246, 9.987, 17.765], [5.684, 9.753, 19.298], [2.301, 6.633, 13.798], [7.013, 5.798, 15.221], [6.25, 1.502, 14.103], [4.309, 4.068, 16.698], [4.243, 8.389, 12.526], [9.44, 2.938, 13.035], [5.605, 6.076, 18.14], [0.084, 2.106, 17.649], [0.241, 7.096, 17.851], [3.073, 1.654, 13.557], [5.707, 7.566, 13.381], [8.868, 1.209, 13.139], [3.733, 0.08, 18.062], [7.148, 7.383, 17.615], [-0.112, 10.312, 14.863]]}, "run_times": ["melt and quench of 2 cells with the learned potential PET-MAD, 64 runs (162 atoms): 3,101 to 7,456 s each on 4 vCPUs (AMD EPYC, Intel Xeon).", "r²SCAN relaxation, 126 runs (162 atoms): 112 to 1,014 s each on 16 vCPUs (AMD EPYC, Intel Xeon).", "HSE06 single point, 4 runs (162 atoms): 435 to 557 s each on 16 vCPUs (AMD EPYC)."]}